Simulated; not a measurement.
{"material": "Pd₈Sb₃", "family": "compounds of solder joints and wire bonds", "design": {"compound": "Pd8Sb3", "pad": "Pd", "solder": "Sb"}, "formula": "Pd8Sb3", "started_from": "a measured structure of the plain compound (Marsh, Acta Crystallographica A, 1994; Crystallography Open Database 9011075)", "space_group_of_that_start": "R-3c", "method": "r²SCAN, at 0 K, with the cell and atoms relaxed and without spin–orbit coupling. Most runs of bands are", "check_against_measurements": {"summary": "For plain compounds the change of volume passed its check against diffraction, where differences between two missed by 1.6 percentage points (root mean square, 106 crystals), or 2.1 for those of Fe and Co (19). Differences in the heat missed calorimetry's by 11 kJ for each mole of atoms on 44 crystals, and by 9 on 8 of Fe and Co. Young's modulus was compared with measurements on 15, one of them calculated in another structure, while Fe₃Al, tried later, gave no value. The energy above rivals is unchecked.", "properties": {"change of volume": {"bar": "met", "least_change_taken_as_resolved": "2.2 percentage points"}, "heat of reaction": {"bar": "missed, with an error in a change of 11 kJ for each mole of atoms, against a bar of 8 and 27 for predicting no change", "least_change_taken_as_resolved": "11.1 kJ/mol of atoms"}, "Young's modulus": {"bar": "missed, with an error in a ratio of a factor of 1.33, against a bar of 1.22 and 1.58 for predicting no change", "least_change_taken_as_resolved": "34%"}}}, "warnings": "The compound is in the lowest of the ordered structures that were tried, which isn't always the one that is known, and it may form only when hot or under pressure. Most measured compounds of Cu, Ni, Fe and Co give out more heat than is calculated, so a positive heat needn't mean that one doesn't form. The rivals are the elements and a list of binary compounds, calculated in the same way, with no solid solutions or ternary compounds. Phonons aren't tested.", "volume_change_on_forming_from_the_solid_elements_percent": -14.08, "heat_of_formation_kJ_per_mole_of_atoms": -44.43, "energy_above_its_rivals_kJ_per_mole_of_atoms": -0.7, "rivals_lowest_mixture_by_shares_of_the_atoms": {"Pd20Sb7": 0.491, "Pd5Sb2": 0.509}, "largest_move_of_an_atom_on_relaxing_angstrom": 0.04, "largest_strain_of_the_cells_shape_percent": 0.1, "passes_the_test_of_stability": true, "test_of_stability": "On relaxing, no atom moves by over 0.6 Å and the cell's shape strains by at most 12%. The crystal also lies at most 5 kJ for each mole of atoms above its rivals, or, if the compound without additives already lies above its own rivals, at most 5 kJ more than that.", "volume_cubic_angstrom_per_atom": 16.73, "density_g_per_cm3": 10.978, "structure_before_relaxing": {"cell_angstrom": [[3.8075, 2.1983, 14.344], [-3.8075, 2.1983, 14.344], [0.0, -4.3965, 14.344]], "symbols": ["Pd", "Pd", "Pd", "Pd", "Pd", "Pd", "Pd", "Pd", "Pd", "Pd", "Pd", "Pd", "Pd", "Pd", "Pd", "Pd", "Pd", "Pd", "Pd", "Pd", "Pd", "Pd", "Pd", "Pd", "Pd", "Pd", "Pd", "Pd", "Pd", "Pd", "Pd", "Pd", "Sb", "Sb", "Sb", "Sb", "Sb", "Sb", "Sb", "Sb", "Sb", "Sb", "Sb", "Sb"], "fractional_positions": [[0.062, 0.062, 0.062], [0.938, 0.938, 0.938], [0.438, 0.438, 0.438], [0.562, 0.562, 0.562], [0.2188, 0.2188, 0.2188], [0.7812, 0.7812, 0.7812], [0.2812, 0.2812, 0.2812], [0.7188, 0.7188, 0.7188], [0.1157, 0.3772, 0.8506], [0.8843, 0.6228, 0.1494], [0.8506, 0.1157, 0.3772], [0.1494, 0.8843, 0.6228], [0.3772, 0.8506, 0.1157], [0.6228, 0.1494, 0.8843], [0.6494, 0.1228, 0.3843], [0.3506, 0.8772, 0.6157], [0.1228, 0.3843, 0.6494], [0.8772, 0.6157, 0.3506], [0.3843, 0.6494, 0.1228], [0.6157, 0.3506, 0.8772], [0.8579, 0.208, 0.4865], [0.1421, 0.792, 0.5135], [0.4865, 0.8579, 0.208], [0.5135, 0.1421, 0.792], [0.208, 0.4865, 0.8579], [0.792, 0.5135, 0.1421], [0.0135, 0.292, 0.6421], [0.9865, 0.708, 0.3579], [0.292, 0.6421, 0.0135], [0.708, 0.3579, 0.9865], [0.6421, 0.0135, 0.292], [0.3579, 0.9865, 0.708], [-0.0, -0.0, -0.0], [0.5, 0.5, 0.5], [0.157, 0.157, 0.157], [0.843, 0.843, 0.843], [0.343, 0.343, 0.343], [0.657, 0.657, 0.657], [0.5689, 0.9311, 0.25], [0.4311, 0.0689, 0.75], [0.25, 0.5689, 0.9311], [0.75, 0.4311, 0.0689], [0.9311, 0.25, 0.5689], [0.0689, 0.75, 0.4311]]}, "structure_after_relaxing": {"cell_angstrom": [[3.8333, 2.2132, 14.4608], [-3.8333, 2.2132, 14.4608], [-0.0, -4.4264, 14.4608]], "symbols": ["Pd", "Pd", "Pd", "Pd", "Pd", "Pd", "Pd", "Pd", "Pd", "Pd", "Pd", "Pd", "Pd", "Pd", "Pd", "Pd", "Pd", "Pd", "Pd", "Pd", "Pd", "Pd", "Pd", "Pd", "Pd", "Pd", "Pd", "Pd", "Pd", "Pd", "Pd", "Pd", "Sb", "Sb", "Sb", "Sb", "Sb", "Sb", "Sb", "Sb", "Sb", "Sb", "Sb", "Sb"], "fractional_positions": [[0.06147, 0.06147, 0.06147], [0.93853, 0.93853, 0.93853], [0.43853, 0.43853, 0.43853], [0.56147, 0.56147, 0.56147], [0.21839, 0.21839, 0.21839], [0.78161, 0.78161, 0.78161], [0.28161, 0.28161, 0.28161], [0.71839, 0.71839, 0.71839], [0.11719, 0.37169, 0.85473], [0.88281, 0.62831, 0.14527], [0.85473, 0.11719, 0.37169], [0.14527, 0.88281, 0.62831], [0.37169, 0.85473, 0.11719], [0.62831, 0.14527, 0.88281], [0.64527, 0.12831, 0.38281], [0.35473, 0.87169, 0.61719], [0.12831, 0.38281, 0.64527], [0.87169, 0.61719, 0.35473], [0.38281, 0.64527, 0.12831], [0.61719, 0.35473, 0.87169], [0.85714, 0.20684, 0.48834], [0.14286, 0.79316, 0.51166], [0.48834, 0.85714, 0.20684], [0.51166, 0.14286, 0.79316], [0.20684, 0.48834, 0.85714], [0.79316, 0.51166, 0.14286], [0.01166, 0.29316, 0.64286], [0.98834, 0.70684, 0.35714], [0.29316, 0.64286, 0.01166], [0.70684, 0.35714, 0.98834], [0.64286, 0.01166, 0.29316], [0.35714, 0.98834, 0.70684], [0.0, 0.0, 0.0], [0.5, 0.5, 0.5], [0.15733, 0.15733, 0.15733], [0.84267, 0.84267, 0.84267], [0.34267, 0.34267, 0.34267], [0.65733, 0.65733, 0.65733], [0.5681, 0.9319, 0.25], [0.4319, 0.0681, 0.75], [0.25, 0.5681, 0.9319], [0.75, 0.4319, 0.0681], [0.9319, 0.25, 0.5681], [0.0681, 0.75, 0.4319]]}, "hill_moduli_GPa": {"young": 98.0, "bulk": 145.7, "shear": 35.3}, "elastic_constants_in_the_relaxed_structures_axes_GPa": [[205.9, 134.2, 113.7, 8.7, -0.0, 0.0], [134.2, 205.9, 113.7, -8.7, 0.0, -0.0], [113.7, 113.7, 183.5, -0.0, 0.0, -0.0], [8.7, -8.7, -0.0, 34.1, -0.0, -0.0], [-0.0, 0.0, 0.0, -0.0, 34.1, 8.7], [0.0, -0.0, -0.0, -0.0, 8.7, 35.9]], "elasticity": "Voigt order xx, yy, zz, yz, xz, xy, with engineering shears, from stresses under strains of about 1% with the atoms relaxed. The moduli are Hill's means for random grains.", "unchecked_band_gap_on_the_k_mesh_eV_negative_for_an_overlap": {"r²SCAN": -0.31, "HSE06 (r²SCAN's plus their difference on a coarser mesh)": -0.36}, "run_times": ["r²SCAN relaxation of the cell, 2 runs (44 atoms): 294 to 536 s each on 16 vCPUs (AMD EPYC, Intel Xeon).", "r²SCAN relaxation in a strained cell, 4 runs (44 atoms): 401 to 673 s each on 60 vCPUs (AMD EPYC, Intel Xeon).", "r²SCAN relaxation in a strained cell, 2 runs (44 atoms): 299 to 359 s each on 16 vCPUs (AMD EPYC).", "r²SCAN bands in the DFT code, 2 runs (44 atoms): 14 to 61 s each on 16 vCPUs (AMD EPYC).", "HSE06 bands in the DFT code (44 atoms): 344 s on 60 vCPUs (Intel Xeon)."]}